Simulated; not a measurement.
{"formula": "La2PdPtZn", "space_group": "P2_1/m", "property": "electric field gradients and quadrupole couplings", "method": {"name": "r²SCAN", "program": "our DFT code", "known_error": "These runs use's own PAW data, which differ from the ground state's."}, "notes": ["The gradients are for atoms at rest. Vzz is the tensor's principal value of largest size. A coupling is the size of eQVzz/h, for the isotope's tabulated quadrupole moment Q (Stone, IAEA, INDC(NDS)-0833, 2021). A site's number counts its element's sites in the structure's order.", "Spin–orbit coupling is left out, which can move the gradients at and beside Pt. In our tests it moved some heavy elements' by next to nothing, and Bi's in Bi₂Se₃ by over half.", "We haven't compared a gradient at Pt with measurement, so the known error doesn't cover it."], "caution": "Some of these results are doubtful; see the notes after them.", "values": {"sites": {"La1": {"Vzz_1e21_V_per_m2": 6.27, "asymmetry": 0.04, "isotope": "139La", "quadrupole_coupling_size_MHz": 31.2, "highest_NQR_line_MHz": 6.69}, "La2": {"Vzz_1e21_V_per_m2": 8.62, "asymmetry": 0.42, "isotope": "139La", "quadrupole_coupling_size_MHz": 42.9, "highest_NQR_line_MHz": 9.03}, "Pd": {"Vzz_1e21_V_per_m2": 9.09, "asymmetry": 0.92, "isotope": "105Pd", "quadrupole_coupling_size_MHz": 145, "highest_NQR_line_MHz": 38.9}, "Pt": {"Vzz_1e21_V_per_m2": 34.5, "asymmetry": 0.92, "Vzz_axis": "at 89° to its shortest bond (to Zn)"}, "Zn": {"Vzz_1e21_V_per_m2": -3.01, "asymmetry": 0.02, "isotope": "67Zn", "quadrupole_coupling_size_MHz": 8.88, "highest_NQR_line_MHz": 2.66}}}, "structure": {"cell": {"a": 7.371, "b": 4.339, "c": 7.995, "beta": 111.6}, "sites": [["La", "2e", 0.0388, 0.25, 0.2034], ["La", "2e", 0.6247, 0.25, 0.358], ["Pd", "2e", 0.6717, 0.25, 0.8463], ["Pt", "2e", 0.0983, 0.25, 0.6175], ["Zn", "2e", 0.3494, 0.25, 0.9481]], "relaxed_in": "r²SCAN", "starting_structure": "a calculated one from the Alexandria database"}, "ground_state": {"method": "r²SCAN", "program": "our DFT code", "energy_above_hull_meV_per_atom": 71, "magnetic_order": "none"}, "notes_on_the_results": {"notes": ["By Löwdin's projections in our DFT code, Pt's d orbitals hold 9.00 electrons, and dxy + dx²−y² − (dxz + dyz)/2 − dz² is 0.00, with z along the axis of Vzz. These counts move charge from anions to cations, so they compare only between sites with like neighbours, and to about 0.03 electron. A positive imbalance makes Vzz more positive, but uneven p orbitals, which aren't counted, often outweigh it.", "The gradient at Pd and Pt is what is left of large parts that cancel. In our repeats of gradients over 0.3 × 10²¹ V/m² that passed our other checks, our DFT code's and VASP's sizes differed by over a quarter at 3 of 36 sites of Pd.", "At La1, La2, Pd and Zn, a coarser mesh of k-points may change the gradient by up to a quarter, or by 0.04 × 10²¹ V/m² where it is small.", "Where the asymmetry is near 1, Vzz's sign and axis say little."]}, "run_times": {"this_property": ["Our DFT code, r²SCAN single point with electric field gradients (10 atoms, 1,760 k-points): 4.8 min on 16 vCPUs (Intel Xeon).", "Our DFT code, r²SCAN single point with electric field gradients on a coarser k-mesh as a check (10 atoms, 768 k-points): 78 s on 4 vCPUs (Intel Xeon).", "Our DFT code, r²SCAN single point (10 atoms, 384 k-points): 25 s on 16 vCPUs (AMD EPYC).", "Together these used 89 vCPU-minutes."]}}